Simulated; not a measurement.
{"formula": "La2OS2", "space_group": "Pnma", "property": "infrared spectrum", "method": {"name": "r²SCAN, from the harmonic vibrations at Γ and the Born charges", "program": "dft", "known_error": "In our tests of r²SCAN on 200 measured infrared and Raman lines of 41 crystals, half of the frequencies were within 1.6% and nine in ten within 7%, soft ones worst, but no intensity was compared with a measurement."}, "notes": ["By symmetry, the optical modes are 10Ag + 5B1g + 10B2g + 5B3g, seen in Raman spectra alone; 9B1u + 4B2u + 9B3u, seen in infrared spectra alone; and 5Au, seen in neither.", "Only a few kinds of bond are examined in naming a mode's motion, so it may also stretch others.", "The lines are at their harmonic, transverse frequencies. Stability away from Γ wasn't calculated. Intensities are areas, averaged over directions and for a mole of the formula as it's written. A relative one has the largest as 100, and is null where symmetry forbids the line. Brackets give the direction of the field that is absorbed. Only the main shares of the kinetic energy are given.", "The remaining notes are on the crystal's structure and ground state.", "The gap in r²SCAN is typically 20 to 30% too narrow, by our tests."], "caution": "The crystal's structure or ground state is in some doubt; see the notes after the results.", "structure": {"cell": {"a": 15.997, "b": 4.084, "c": 7.143}, "sites": [["La", "4c", 0.039, 0.25, 0.2082], ["La", "4c", 0.1727, 0.25, 0.7582], ["O", "4c", 0.0329, 0.25, 0.8665], ["S", "4c", 0.3261, 0.25, 0.5415], ["S", "4c", 0.3936, 0.25, 0.0137]], "relaxed_in": "r²SCAN", "starting_structure": "a calculated one from the Materials Project"}, "values": {"infrared_active_lines": 22, "strongest_line_cm-1": 187, "its_intensity_km_per_mol": 920, "total_intensity_km_per_mol": 3704, "highest_polar_longitudinal_frequency_cm-1": 475, "lines": [{"frequency_cm-1": 31, "symmetry": "Au", "relative_intensity": null, "raman_active": false, "kinetic_energy": "La 81%"}, {"frequency_cm-1": 36, "symmetry": "B3u (∥ a)", "relative_intensity": 1, "raman_active": false, "kinetic_energy": "La 76%, S 19%"}, {"frequency_cm-1": 52, "symmetry": "B1u (∥ c)", "relative_intensity": 0, "raman_active": false, "kinetic_energy": "La 75%, S 23%"}, {"frequency_cm-1": 56, "symmetry": "Ag", "relative_intensity": null, "raman_active": true, "kinetic_energy": "La 84%, S 16%"}, {"frequency_cm-1": 64, "symmetry": "B3g", "relative_intensity": null, "raman_active": true, "kinetic_energy": "La 82%, S 18%"}, {"frequency_cm-1": 70, "symmetry": "B1g", "relative_intensity": null, "raman_active": true, "kinetic_energy": "La 84%, S 15%"}, {"frequency_cm-1": 76, "symmetry": "B2g", "relative_intensity": null, "raman_active": true, "kinetic_energy": "La 87%"}, {"frequency_cm-1": 79, "symmetry": "Ag", "relative_intensity": null, "raman_active": true, "kinetic_energy": "La 82%, S 17%"}, {"frequency_cm-1": 88, "symmetry": "Au", "relative_intensity": null, "raman_active": false, "kinetic_energy": "La 95%"}, {"frequency_cm-1": 89, "symmetry": "B2u (∥ b)", "relative_intensity": 2, "raman_active": false, "kinetic_energy": "La 96%"}, {"frequency_cm-1": 101, "symmetry": "B3g", "relative_intensity": null, "raman_active": true, "kinetic_energy": "La 99%"}, {"frequency_cm-1": 101, "symmetry": "B1g", "relative_intensity": null, "raman_active": true, "kinetic_energy": "La 99%"}, {"frequency_cm-1": 104, "symmetry": "B1u (∥ c)", "relative_intensity": 4, "raman_active": false, "kinetic_energy": "La 87%"}, {"frequency_cm-1": 105, "symmetry": "B2g", "relative_intensity": null, "raman_active": true, "kinetic_energy": "La 74%, S 25%"}, {"frequency_cm-1": 115, "symmetry": "B3u (∥ a)", "relative_intensity": 3, "raman_active": false, "kinetic_energy": "La 78%, S 22%"}, {"frequency_cm-1": 124, "symmetry": "B2g", "relative_intensity": null, "raman_active": true, "kinetic_energy": "La 84%, S 15%"}, {"frequency_cm-1": 130, "symmetry": "Ag", "relative_intensity": null, "raman_active": true, "kinetic_energy": "La 91%"}, {"frequency_cm-1": 150, "symmetry": "B1u (∥ c)", "relative_intensity": 0, "raman_active": false, "kinetic_energy": "La 93%"}, {"frequency_cm-1": 154, "symmetry": "B3u (∥ a)", "relative_intensity": 27, "raman_active": false, "kinetic_energy": "La 53%, S 46%"}, {"frequency_cm-1": 159, "symmetry": "B2g", "relative_intensity": null, "raman_active": true, "kinetic_energy": "La 63%, S 36%"}, {"frequency_cm-1": 160, "symmetry": "Ag", "relative_intensity": null, "raman_active": true, "kinetic_energy": "La 59%, S 39%"}, {"frequency_cm-1": 161, "symmetry": "B1u (∥ c)", "relative_intensity": 3, "raman_active": false, "kinetic_energy": "S 75%, La 20%"}, {"frequency_cm-1": 162, "symmetry": "B3u (∥ a)", "relative_intensity": 5, "raman_active": false, "kinetic_energy": "S 60%, La 39%"}, {"frequency_cm-1": 175, "symmetry": "Ag", "relative_intensity": null, "raman_active": true, "kinetic_energy": "S 70%, La 29%"}, {"frequency_cm-1": 187, "symmetry": "B2u (∥ b)", "relative_intensity": 100, "raman_active": false, "kinetic_energy": "S 73%, La 24%"}, {"frequency_cm-1": 188, "symmetry": "B2g", "relative_intensity": null, "raman_active": true, "kinetic_energy": "S 78%, La 21%"}, {"frequency_cm-1": 192, "symmetry": "B3g", "relative_intensity": null, "raman_active": true, "kinetic_energy": "S 80%, La 19%"}, {"frequency_cm-1": 192, "symmetry": "Au", "relative_intensity": null, "raman_active": false, "kinetic_energy": "S 90%"}, {"frequency_cm-1": 192, "symmetry": "B1u (∥ c)", "relative_intensity": 56, "raman_active": false, "kinetic_energy": "S 75%, La 24%"}, {"frequency_cm-1": 193, "symmetry": "Au", "relative_intensity": null, "raman_active": false, "kinetic_energy": "S 86%"}, {"frequency_cm-1": 194, "symmetry": "B1g", "relative_intensity": null, "raman_active": true, "kinetic_energy": "S 91%"}, {"frequency_cm-1": 197, "symmetry": "Ag", "relative_intensity": null, "raman_active": true, "kinetic_energy": "S 61%, La 37%"}, {"frequency_cm-1": 199, "symmetry": "B1g", "relative_intensity": null, "raman_active": true, "kinetic_energy": "S 92%"}, {"frequency_cm-1": 200, "symmetry": "B3u (∥ a)", "relative_intensity": 22, "raman_active": false, "kinetic_energy": "S 50%, La 43%"}, {"frequency_cm-1": 202, "symmetry": "B2u (∥ b)", "relative_intensity": 0, "raman_active": false, "kinetic_energy": "S 99%"}, {"frequency_cm-1": 205, "symmetry": "B3g", "relative_intensity": null, "raman_active": true, "kinetic_energy": "S 100%"}, {"frequency_cm-1": 206, "symmetry": "B3u (∥ a)", "relative_intensity": 18, "raman_active": false, "kinetic_energy": "S 72%, La 25%"}, {"frequency_cm-1": 208, "symmetry": "B2g", "relative_intensity": null, "raman_active": true, "kinetic_energy": "S 53%, La 44%"}, {"frequency_cm-1": 231, "symmetry": "B1u (∥ c)", "relative_intensity": 35, "raman_active": false, "kinetic_energy": "S 79%"}, {"frequency_cm-1": 235, "symmetry": "Ag", "relative_intensity": null, "raman_active": true, "kinetic_energy": "S 84%"}, {"frequency_cm-1": 247, "symmetry": "B2g", "relative_intensity": null, "raman_active": true, "kinetic_energy": "S 81%"}, {"frequency_cm-1": 254, "symmetry": "Ag", "relative_intensity": null, "raman_active": true, "kinetic_energy": "S 90%"}, {"frequency_cm-1": 254, "symmetry": "B3u (∥ a)", "relative_intensity": 6, "raman_active": false, "kinetic_energy": "S 70%, O 27%"}, {"frequency_cm-1": 257, "symmetry": "B1u (∥ c)", "relative_intensity": 0, "raman_active": false, "kinetic_energy": "S 90%"}, {"frequency_cm-1": 286, "symmetry": "B2g", "relative_intensity": null, "raman_active": true, "kinetic_energy": "S 78%"}, {"frequency_cm-1": 304, "symmetry": "Au", "relative_intensity": null, "raman_active": false, "kinetic_energy": "O 92%", "motion": "stretches La–O"}, {"frequency_cm-1": 304, "symmetry": "B2u (∥ b)", "relative_intensity": 48, "raman_active": false, "kinetic_energy": "O 92%", "motion": "stretches La–O"}, {"frequency_cm-1": 332, "symmetry": "Ag", "relative_intensity": null, "raman_active": true, "kinetic_energy": "O 89%", "motion": "stretches La–O"}, {"frequency_cm-1": 335, "symmetry": "B2g", "relative_intensity": null, "raman_active": true, "kinetic_energy": "O 84%", "motion": "stretches La–O"}, {"frequency_cm-1": 352, "symmetry": "B3u (∥ a)", "relative_intensity": 5, "raman_active": false, "kinetic_energy": "O 67%, S 31%", "motion": "stretches La–O"}, {"frequency_cm-1": 354, "symmetry": "B3g", "relative_intensity": null, "raman_active": true, "kinetic_energy": "O 99%", "motion": "stretches La–O"}, {"frequency_cm-1": 354, "symmetry": "B1g", "relative_intensity": null, "raman_active": true, "kinetic_energy": "O 99%", "motion": "stretches La–O"}, {"frequency_cm-1": 354, "symmetry": "B1u (∥ c)", "relative_intensity": 26, "raman_active": false, "kinetic_energy": "O 76%, S 20%", "motion": "stretches La–O"}, {"frequency_cm-1": 415, "symmetry": "Ag", "relative_intensity": null, "raman_active": true, "kinetic_energy": "O 91%", "motion": "stretches La–O"}, {"frequency_cm-1": 421, "symmetry": "B2g", "relative_intensity": null, "raman_active": true, "kinetic_energy": "O 88%", "motion": "stretches La–O"}, {"frequency_cm-1": 424, "symmetry": "B3u (∥ a)", "relative_intensity": 38, "raman_active": false, "kinetic_energy": "O 86%", "motion": "stretches La–O"}, {"frequency_cm-1": 473, "symmetry": "B1u (∥ c)", "relative_intensity": 1, "raman_active": false, "kinetic_energy": "O 90%", "motion": "stretches La–O"}]}, "ground_state": {"method": "r²SCAN", "program": "dft", "energy_above_hull_meV_per_atom": 8, "magnetic_order": "none"}, "notes_on_the_results": {"notes": ["The Born charges, as means over directions and each element's atoms, are 4.14 for La, −3.04 for O and −2.62 for S. A line's dipole needn't follow from the mean Born charges, since their principal values run from −2.94 to −1.98 for S.", "The remaining notes are on the crystal's structure and ground state.", "The crystal lies 8 meV per atom above another structure of this formula, one from the Materials Project in space group P2_1/c."]}, "run_times": {"this_property": ["r²SCAN DFPT Γ-point phonons, permittivity and Born charges with their ground state (20 atoms, 36 k-points, further k-points of its own for the field's response): 83 s on 16 vCPUs (Intel Xeon)."]}}